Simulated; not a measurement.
{"fragment": "SiHI2", "formula": "SiHI2", "covered_by": "Br*, 8 in the cell, or 6.4 a nm²", "face": "tetragonal WSi₂(112)", "about": "Part of a network of reactions for the thermal atomic layer deposition of WSi2 on itself. The slab was cut from the crystal at rev-vdW-DF2's lattice (a = 3.226, c = 7.858 Å), and is 8.4 Å thick, with its lowest 57% of atoms held and Si outermost. In rev-vdW-DF2 it had the lowest surface energy of 19 endings of 9 low-index faces that aren't polar, each in its smallest cell, at chemical potentials midway between those of the film's equilibria with its two neighbouring solids. In rev-vdW-DF2's tests of this slab with Cl, CO and an adatom, a finer k-mesh than the energies' moved an energy of adsorption by up to 0.005 eV (0.3%), a wider cell (where the site was the same) by 0.04 eV (2.4%), and more held layers by 0.09 eV (5.5%), where the percentages are of those energies' mean size. Its outer atoms shift off their symmetric places, in patterns that lie within 0.02 eV a cell of one another. The film is taken to be this form of the crystal, though it may grow in another, or be amorphous.", "method": "Plane-wave PAW DFT in our DFT code. rev-vdW-DF2 made the structures and vibrations, from starts that learned potentials proposed, and r²SCAN+rVV10, optB88-vdW and RPBE are single points on those structures. optB88-vdW is close kin to rev-vdW-DF2, so their agreement shows little. RPBE has no dispersion, so it binds large fragments too weakly, to the slab and to each other. A star marks what is adsorbed. Energies are electronic, with no zero-point energy unless they say so. PET-MAD ran with D3 dispersion. The slab is W24Si60, with its lowest 48 atoms held, in a cell of 1.24 nm² by 25 Å, with a dipole correction. Its k-mesh is 2×2 shifted for structures and 3×3 for energies, which are extrapolated from a Gaussian smearing of 0.2 eV. Each energy had a search for lower electronic states. rev-vdW-DF2's also tested for a magnet, and the other methods have spin only where it found one. In a bond or a structure the slab's atoms are marked (s) and the layer's (l), and z is from the slab's highest atom under the layer alone. Atoms count as bonded within 1.22 times the sum of their covalent radii plus 0.1 Å, and hollows of different stacking aren't told apart. Wavenumbers are with the slab held still, so by the reduced mass the stretch of a bond to one of its atoms is too low, by up to about half where that atom is much the lighter. The layer is held still too, so the stretch of a heavy atom's bond to one of its light atoms can be several times too low. The layer's copies are spectators, and whatever the equation names is added to them. Every structure has that same count, which stay whole on the slab but are arranged anew, and its energy is taken against the layer alone, as its own search arranged it, which needn't be the lowest way. What is added can squeeze the spectators into the rest of a small cell, which can cost more than on a wide face at this coverage. Only a metal atom that is added, bare or in a complex, may bond to spectators, and not if one of its ligands is their like. Any other bond to one counts as another species, and so as another step. Whether such a layer would form, or last at a process's temperature, isn't tested here.", "the_layer_alone_in_rev-vdW-DF2": {"copies_by_their_bonds": {"Br to 1 Si": 6, "Br to 1 Si and 1 W": 2}, "it_rebuilds_the_face": "It moves atoms of the slab by up to about 0.9 Å."}, "known_errors": ["Against 9 binding energies of H, O and small molecules on Ru, Rh and Ir, derived from measurements, the mean absolute error was 0.33 eV (29% of the mean size) in rev-vdW-DF2, 0.49 (43%) in r²SCAN+rVV10, 0.33 (29%) in optB88-vdW and 0.29 (25%) in RPBE. In rev-vdW-DF2, all of them were too strong. RPBE's error is mostly that of NH₃ and two alkanes, which it binds too weakly or not at all. In rev-vdW-DF2, 7 differences between them of over 0.2 eV (0.61 on average) were 25% off, and 100% had the right sign. So rev-vdW-DF2 missed our pass mark (0.2 eV and 25%, with differences under 50% off and 85% right in sign). Trends between faces are barely tested. No measured case had a halogen, a precursor or a large ligand, or was on Mo or a compound.", "That check is of clean faces. Among spectators only two values were checked, water's binding among O on Ru and CO's barrier to burning among O on Rh (with 0.44 of a layer, against the measured 0.5), and the mean absolute error was 0.18 eV (20% of the mean size) in rev-vdW-DF2, 0.33 (37%) in r²SCAN+rVV10, 0.18 (21%) in optB88-vdW and 0.27 (30%) in RPBE. These are too few for a pass.", "A lower arrangement may exist. A fragment that is no step's reactant has seldom had such a start.", "Of 161 random states and tops on covered faces, a search twice as long from another seed found one lower by over 0.1 eV for 29 (18%), by 1.12 eV at most, and only a higher one for 25. It found one for 1 of the 2 that had none.", "In 14 random cases with no spin in the narrower cells, VASP's r²SCAN+rVV10 gave the saddles' heights over their two ends within 0.008 eV of this program's on average (1.0% of their mean size), and 0.04 eV at worst."], "search": "The learned potential PET-MAD relaxed 124 starts, and then 64 changes to the lowest. Some were set aside, as it bonded to a spectator (23 starts); a spectator rose out of contact with the slab (7 starts); it broke up (7 starts); one of the slab's atoms left its site (4 starts). Another learned potential relaxed the lowest again. DFT relaxed 3 of the proposed structures.", "reaction": "2 HI(g) + SiH4(g) → SiHI2* + 2.5 H2(g)", "its_energy_eV": {"covered": {"rev-vdW-DF2": -1.5, "r²SCAN+rVV10": -1.59, "optB88-vdW": -1.67, "RPBE": 0.14, "range": "1.81 eV, 148% of their mean size (0.17 eV without RPBE)", "signs": "differ, but only by RPBE's"}, "clean": {"rev-vdW-DF2": -2.7, "r²SCAN+rVV10": -2.84, "optB88-vdW": -2.8, "RPBE": -1.79}}, "rise_from_the_clean_face_eV": {"rev-vdW-DF2": 1.21, "r²SCAN+rVV10": 1.25, "optB88-vdW": 1.13, "RPBE": 1.94, "range": "0.81 eV, 59% of their mean size (0.12 eV without RPBE)", "signs": "agree"}, "in_rev-vdW-DF2": {"bonded": "Si to 1 Si", "bonded_on_the_clean_face": "Si to 1 Si", "bonds_to_the_slab_Å": {"Si2–Si(s)": [2.41]}, "own_bonds_Å": {"I1–Si2": 2.46, "Si2–H3": 1.5, "Si2–I4": 2.47}, "bader_charge_e": -0.04, "bader_charges_e": {"I1": -0.45, "Si2": 1.48, "H3": -0.61, "I4": -0.45}, "work_function_eV": {"the_layer_alone": 5.37, "with_it": 5.24}, "wavenumbers_cm-1": "28 31 49 52 61 99 223 341 377 627 724 2106", "to_the_nearest_spectators_Å": ["Si2–Br(l) 3.46", "I4–Br(l) 3.60", "I1–Br(l) 3.64"], "structure_Å": "I1 0.00 0.00 3.92; Si2 -0.55 -1.80 2.34; H3 -2.03 -1.92 2.45; I4 0.47 -3.87 3.22; Si(s) -0.02 -1.73 -0.01; Br(l) -2.50 -4.32 1.01; Br(l) 3.34 -5.77 2.16; Br(l) 3.04 1.02 2.19"}, "doubts": ["Some of these results are doubtful; see the notes after them."], "notes_on_the_results": {"doubts": ["SiHI2*, with the layer, moves an atom of the slab by about 1.57 Å, so it doesn't simply lie on the face as that was cut.", "In rev-vdW-DF2 2 of 5 starts of SiHI2* on the clean face didn't stay as they were. The lowest of those became SiI2* + H*, 0.41 eV below the given state, which may be short-lived."]}, "run_times": ["a search for a fragment's layers with the learned potential PET-MAD (100 atoms): 1,198 s on 16 vCPUs (AMD EPYC).", "anneals by molecular dynamics, and relaxations with a learned potential, and not DFT (92 atoms): 98 s on one shared H100.", "relaxations with a learned potential, and not DFT, 2 runs (92 to 96 atoms): 2 s each on one shared H100.", "rev-vdW-DF2 relaxation of a slab in our DFT code, 8 runs (92 to 96 atoms): 66 to 252 s each on 16 vCPUs (AMD EPYC, Intel Xeon).", "rev-vdW-DF2 single point on a slab in our DFT code, with a search for lower electronic states, 3 runs (92 to 96 atoms): 27 to 262 s each on 16 vCPUs (AMD EPYC, Intel Xeon).", "a search for a fragment's poses with the learned potential PET-MAD (88 atoms): 400 s on 16 vCPUs (Intel Xeon).", "a search for a fragment's poses among spectators with the learned potential PET-MAD (96 atoms): 675 s on 16 vCPUs (Intel Xeon).", "r²SCAN+rVV10 single point on a slab in our DFT code, with a search for lower electronic states, 2 runs (92 to 96 atoms): 150 to 201 s each on 16 vCPUs (AMD EPYC, Intel Xeon).", "optB88-vdW single point on a slab in our DFT code, with a search for lower electronic states, 2 runs (92 to 96 atoms): 45 to 71 s each on 16 vCPUs (AMD EPYC, Intel Xeon).", "RPBE single point on a slab in our DFT code, with a search for lower electronic states, 2 runs (92 to 96 atoms): 48 to 49 s each on 16 vCPUs (AMD EPYC, Intel Xeon).", "rev-vdW-DF2 force constants of an adsorbate by finite differences in our DFT code (96 atoms): 285 s on 16 vCPUs (AMD EPYC)."]}